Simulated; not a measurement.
{"formula": "Au", "space_group": "P6_3/mmc", "property": "optical response and colour of a metal", "method": {"name": "r²SCAN", "program": "dft", "known_error": "In our tests on 21 metals, its reflectance near 633 nm missed the measured one by 4 percentage points in the median, but by 19 to 28 in copper, TiN and AuAl₂, and in an earlier test by 38 in VN."}, "notes": ["The spectrum is that of independent particles, without local fields or spin–orbit coupling. The free electrons' damping isn't calculated, but taken as 0.1 eV. The transitions between bands are smeared by 0.1 eV, and their lifetimes, which would smooth peaks and dips, are left out.", "A reflectance is a flat surface's at normal incidence, and the colour is that of its mirror reflection in daylight. They and ε are means over polarisations. The film is free-standing and has that mean ε, and the sunlight is AM1.5G. The sphere is far smaller than the wavelength, and a value for a range is a mean over photon energy.", "r²SCAN puts the filled d bands of Au too high, so any transitions from them begin too low, in a true metal by some tenths of an eV.", "The lowest plasmon is taken as the first energy at which ε₁ rises through zero with an ε₂ under 2, or under 5 if that zero is sharp. The strongest peak of energy loss can lie far higher. Over 8 eV ε₁ often grazes zero, so the plasmon can be many eV wide, and another zero could have counted. Its energy hasn't been tested against measurement."], "values": {"unscreened_plasma_energy_of_free_electrons_eV": 9.1, "least_unscreened_plasma_energy_over_polarisations_eV": 9.0, "polarisation_of_plasmon_and_onset": "none, as they are those of the mean ε", "lowest_plasmon_eV": 22.31, "interband_onset_eV": 1.7, "reflectance_percent": {"450 nm": 51, "550 nm": 52, "633 nm": 82, "650 nm": 87}, "permittivity_at_633_nm": {"ε1": -8.4, "ε2": 3.0}, "interband_ε2": {"0.5 eV": 0.05, "0.75 eV": 0.08, "1 eV": 0.19, "1.25 eV": 0.62, "1.5 eV": 0.93, "2 eV": 2.5, "3 eV": 7.4, "5 eV": 4.4}, "plasmonic_quality_−ε1/ε2_at_633_nm": 2.8, "colour_CIELAB": {"L*": 79, "a*": 12, "b*": 5, "C*": 13}, "sunlight_absorbed_by_an_opaque_piece_percent": 21, "daylight_through_a_10_nm_film_percent": 48, "width_of_hyperbolic_range_eV": 0.0, "absorption_of_a_small_sphere_in_water_um2_per_um3": {"400 to 700 nm": 31, "700 to 1350 nm": 0.89}, "mean_interband_ε2_from_800_to_2500_nm": 0.37}, "measured": ["Measured on Au (Fm-3m): plasma energy 8.6 eV (Drude fit to optical data).", "Measured on Au (Fm-3m): plasma energy 9 eV."], "structure": {"cell": {"a": 2.888, "c": 4.866}, "sites": [["Au", "2c", "1/3", "2/3", 0.25]], "relaxed_in": "r²SCAN", "starting_structure": "a calculated one from the Open Quantum Materials Database"}, "ground_state": {"method": "r²SCAN", "program": "dft", "energy_above_hull_meV_per_atom": 7, "magnetic_order": "none"}, "notes_on_the_results": {"notes": ["The free electrons' plasma energy is 9.10 eV (9.2 across c and 9.0 along c). The mean ε₁ first rises through zero at 4.99 eV, but with an ε₂ of 4.5 that is too damped to count as a plasmon. With such a loss a zero counts only if its width is under a fifth of its energy, and this one's width is more than that energy. The lowest zero that is sharp, or has little loss, is the plasmon at 22.31 eV.", "Up to 8 eV, the mean ε₂ of the transitions between bands has a local peak of 8.1 at 2.6 eV. It first reaches 1 at 1.70 eV. A clear window, in which it stays under 1 just above the plasmon, is looked for only where the plasmon lies under 5 eV.", "At 633 nm, depending on the polarisation, it reflects 80% across c and 84% along c, a contrast of 5 points by the unrounded values.", "Between 0.5 and 5 eV, a small sphere of it in water absorbs with its most prominent peak at 2.05 eV, where its cross-section for each volume is 43 μm² per μm³ and ε is −4.2 + 3.4i for the polarisation that absorbs most. By 5 eV that cross-section has risen further, to 74. The sphere's plasmon needs ε₁ near −3.5 and a small ε₂.", "From 4.80 eV to 5.33 eV, ε₁ is negative for one polarisation and positive for another. But to count as hyperbolic it has to be larger in size than ε₂ in both, and no such range is 0.05 eV wide. Within that stretch it comes nearest at 5.09 eV, where ε is 0.38 + 4.5i across c and −0.38 + 4.2i along c.", "The remaining notes are on the crystal's structure and ground state.", "The crystal's relaxation began in space group Cmcm with 2 atoms in the primitive cell, and ended within 0.03 Å of the higher symmetry of space group P6_3/mmc.", "The crystal lies 7 meV per atom above another structure of this formula, one from the Materials Project in space group Fm-3m."]}, "run_times": {"this_property": ["r²SCAN single point with independent-particle optics (2 atoms, 1,620 k-points, 810-point k-mesh for the optics, 32 bands, k·p interpolation between the k-points): 38 s on 4 vCPUs (AMD EPYC)."]}}